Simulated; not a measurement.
{"formula": "Tl3Bi(PO4)2", "space_group": "P-3m1", "property": "refractive index and optical absorption", "method": {"name": "r²SCAN with spin–orbit coupling, by independent particles, with the shift that would give HSE06's gap without the coupling, and without excitons, local fields or phonons", "program": "dft", "known_error": "In our tests it missed 15 measured gaps of compounds of Tl, Pb or Bi by 0.4 eV on average, mostly too low, and eight refractive indices were 4% too high."}, "notes": ["Each transition is smeared by 0.1 eV, which limits how well an onset is placed.", "The remaining notes are on the crystal's structure and ground state.", "With spin–orbit coupling a gap in r²SCAN is usually too narrow, so it needn't be nearer the real one than the gap without."], "structure": {"cell": {"a": 5.749, "c": 8.153}, "sites": [["Tl", "1a", 0, 0, 0], ["Tl", "2d", "1/3", "2/3", 0.235], ["Bi", "1b", 0, 0, 0.5], ["P", "2d", "1/3", "2/3", 0.7385], ["O", "2d", "1/3", "2/3", 0.925], ["O", "6i", 0.1862, 0.8138, 0.6752]], "relaxed_in": "r²SCAN", "starting_structure": "a calculated one from the Alexandria database"}, "values": {"refractive_index_at_long_wavelengths": 2.04, "electronic_permittivity": 4.17, "refractive_index_at_589_nm": 2.11, "refractive_index_at_589_nm_by_polarisation": {"across c": 2.12, "along c": 2.1}, "birefringence_at_long_wavelengths": 0.013, "birefringence_at_589_nm": 0.016, "abbe_number": 21, "onset_of_direct_absorption_at_1_per_μm_eV": 4.22, "onset_above_band_gap_eV": 0.06, "onset_of_direct_absorption_at_10_per_μm_eV": 4.37, "direct_absorption_at_589_nm_per_μm": 0, "efficiency_of_an_ideal_solar_cell_0.5_μm_thick_by_direct_absorption_percent": 0.0}, "ground_state": {"method": "r²SCAN", "program": "dft", "energy_above_hull_meV_per_atom": 63, "magnetic_order": "none"}, "notes_on_the_results": {"notes": ["Every transition is moved up by 0.65 eV, which without the coupling would make the least direct gap 4.68 eV, as in HSE06. The coupling narrows r²SCAN's least direct gap by 0.45 eV, to 3.58 eV, which the shift makes 4.22 eV. It narrows r²SCAN's band gap by 0.47 eV, and the same change turns the 4.64 eV in HSE06 into 4.17 eV.", "Up to 11 eV, the mean ε₂, smoothed by 0.1 eV, has peaks of 3.8 at 5.0 eV, 5.3 at 6.4 eV and 4.3 at 8.8 eV.", "Without the coupling, by the same functional and shift, absorption would reach 1 per μm at 4.68 eV, which is 0.04 eV above its band gap of 4.64 eV; the index at 589 nm would be 2.06; the Abbe number would be 25.1; a film's efficiency would be 0.0%.", "The remaining notes are on the crystal's structure and ground state.", "Without spin–orbit coupling, a wide gap in r²SCAN of an oxide of Bi is typically within about 10% of the measured edge of absorption."]}, "run_times": {"this_property": ["r²SCAN single point, 2 runs (14 atoms): 6 s (48 k-points) and 23 s (240 k-points) on 4 vCPUs (Intel Xeon).", "HSE06 single point with band energies (14 atoms, 36 k-points, bands at 6 k-points): 22 s on 16 vCPUs (Intel Xeon).", "r²SCAN+SOC single point with band energies (14 atoms, 48 k-points, with a search for the band edges over many further k-points): 9 s on 16 vCPUs (Intel Xeon).", "r²SCAN+SOC single point with independent-particle optics (14 atoms, 100 k-points, 6,400-point k-mesh for the optics, 208 bands): 9.1 min on 16 vCPUs (AMD EPYC).", "r²SCAN single point with independent-particle optics (14 atoms, 100 k-points, 6,400-point k-mesh for the optics, 104 bands): 1.8 min on 16 vCPUs (Intel Xeon).", "r²SCAN single point with independent-particle optics (14 atoms, 100 k-points, 104 bands, k·p interpolation between the k-points): 47 s on 4 vCPUs (Intel Xeon).", "Together these used 3.1 vCPU-hours."]}}